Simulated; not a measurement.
{"formula": "Cs2BaThSe4", "space_group": "P2/m", "property": "effective masses", "method": {"name": "r²SCAN+rVV10 without spin–orbit coupling or phonons, as the bare bands' conductivity masses, averaged over each edge's carriers at 300 K", "program": "The DFT code and BoltzTraP2 26.3.1", "known_error": "We have no test on the bands of thorium, whose masses depend strongly on the functional."}, "notes": ["A carrier's mass is the harmonic mean over directions.", "The distance to the next band is the least at one k-point, among the states within 0.1 eV of the edge.", "In reality an actinide's 5f bands are much changed by spin–orbit coupling and by correlation, which are left out, so the figures for any edge that is made of them are only a rough guide.", "Coordinates of k are in the reciprocal axes of the conventional cell.", "The remaining notes are on the crystal's structure and ground state.", "The gap in r²SCAN+rVV10 is typically 20 to 30% too narrow, by our tests."], "structure": {"cell": {"a": 7.989, "b": 4.507, "c": 8.693, "beta": 107.25}, "sites": [["Cs", "1a", 0, 0, 0], ["Cs", "1e", 0.5, 0.5, 0], ["Ba", "1f", 0, 0.5, 0.5], ["Th", "1g", 0.5, 0, 0.5], ["Se", "2m", 0.2664, 0, 0.6974], ["Se", "2n", 0.2937, 0.5, 0.3081]], "relaxed_in": "r²SCAN+rVV10", "starting_structure": "a calculated one from the Alexandria database"}, "values": {"electron_mass_mₑ": 0.66, "electron_masses_by_direction_mₑ": {"along b": 0.43, "along [101]": 0.57, "at 4° from [10−1]": 2.0}, "electron_density_of_states_mass_mₑ": 0.76, "effective_density_of_conduction_states_at_300_K_per_cm3": 1.7e+19, "conduction_bottom_at": "Γ", "distance_to_the_next_conduction_band_eV": 0.88, "hole_mass_mₑ": 1.0, "hole_masses_by_direction_mₑ": {"along b": 0.73, "at 4° from the normal to the bc plane": 0.99, "at 4° from c": 1.8}, "hole_density_of_states_mass_mₑ": 1.5, "effective_density_of_valence_states_at_300_K_per_cm3": 4.8e+19, "valence_top_at": "zone-boundary point k = (0.5, 0, −0.5)", "distance_to_the_next_valence_band_eV": 0.08}, "ground_state": {"method": "r²SCAN+rVV10", "program": "dft", "energy_above_hull_meV_per_atom": 0, "magnetic_order": "none"}, "notes_on_the_results": {"notes": ["The valence band comes within 0.02 eV of its top at Γ too."]}, "run_times": {"this_property": ["r²SCAN+rVV10 single point with band energies (8 atoms, 32 k-points, bands at 52 k-points): 20 s on 4 vCPUs (Intel Xeon).", "r²SCAN+rVV10 single point with band energies, 5 runs (8 atoms, 32 k-points): from 8 s (bands at 131 k-points) to 15 s (bands at 320 k-points) on 16 vCPUs, summing to 65 s.", "BoltzTraP2, band interpolation and Boltzmann transport (8 atoms, 5 bands, 694 irreducible k-points): 24 s on 4 vCPUs (AMD EPYC).", "Together these used 20 vCPU-minutes."]}}